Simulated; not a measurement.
{"formula": "Zr2CoRu", "space_group": "P4/mmm", "property": "optical response and colour of a metal", "method": {"name": "r²SCAN", "program": "dft", "known_error": "In our tests on 21 metals, its reflectance near 633 nm missed the measured one by 4 percentage points in the median, but by 19 to 28 in copper, TiN and AuAl₂, and in an earlier test by 38 in VN."}, "notes": ["The spectrum is that of independent particles, without local fields or spin–orbit coupling. The free electrons' damping isn't calculated, but taken as 0.1 eV. The transitions between bands are smeared by 0.1 eV, and their lifetimes, which would smooth peaks and dips, are left out.", "A reflectance is a flat surface's at normal incidence, and the colour is that of its mirror reflection in daylight. They and ε are means over polarisations. The film is free-standing and has that mean ε, and the sunlight is AM1.5G. The sphere is far smaller than the wavelength, and a value for a range is a mean over photon energy. The dip is the lowest clear local minimum from 390 to 750 nm, and its place is only rough.", "These are the figures of the magnetic order that is given, and can change much with that order. The plasma energy and colour can be far off if the moments are false.", "The lowest plasmon is taken as the first energy at which ε₁ rises through zero with an ε₂ under 2, or under 5 if that zero is sharp. The strongest peak of energy loss can lie far higher. Over 8 eV ε₁ often grazes zero, so the plasmon can be many eV wide, and another zero could have counted. Its energy hasn't been tested against measurement.", "The remaining notes are on the crystal's structure and ground state.", "r²SCAN puts the magnetic metals Cr, Fe and Co too low in energy beside many of their compounds, so one that has been made can seem unstable, most of all where that element is among its competing phases.", "r²SCAN can give a metal moments that are too large, or that the real one lacks, and can choose the wrong order."], "values": {"unscreened_plasma_energy_of_free_electrons_eV": 4.4, "polarisation_of_plasmon_and_onset": "none, as they are those of the mean ε", "lowest_plasmon_eV": 13.15, "interband_onset_eV": null, "reflectance_percent": {"450 nm": 51, "550 nm": 49, "633 nm": 47, "650 nm": 48}, "permittivity_at_633_nm": {"ε1": 8.0, "ε2": 18}, "dip_in_reflectance": {"wavelength_nm": 620, "reflectance_percent": 47}, "interband_ε2": {"0.5 eV": 35, "0.75 eV": 17, "1 eV": 18, "1.25 eV": 21, "1.5 eV": 21, "2 eV": 18, "3 eV": 19, "5 eV": 14}, "colour_CIELAB": {"L*": 75, "a*": -1, "b*": -2, "C*": 2}, "sunlight_absorbed_by_an_opaque_piece_percent": 47, "daylight_through_a_10_nm_film_percent": 22, "width_of_hyperbolic_range_eV": 0.0, "absorption_of_a_small_sphere_in_water_um2_per_um3": {"400 to 700 nm": 10, "700 to 1350 nm": 5.5}, "mean_interband_ε2_from_800_to_2500_nm": 20}, "structure": {"cell": {"a": 3.235, "c": 6.475}, "sites": [["Zr", "2g", 0, 0, 0.2465], ["Co", "1c", 0.5, 0.5, 0], ["Ru", "1d", 0.5, 0.5, 0.5]], "relaxed_in": "r²SCAN", "starting_structure": "a calculated one from the Alexandria database"}, "ground_state": {"method": "r²SCAN", "program": "dft", "energy_above_hull_meV_per_atom": 11, "magnetic_order": "ferromagnetic"}, "notes_on_the_results": {"notes": ["The mean ε₁ first rises through zero at 0.97 eV, but with an ε₂ of 20 that is too damped to count as a plasmon. The lowest zero that is sharp, or has little loss, is the plasmon at 13.15 eV.", "Up to 8 eV, the mean ε₂ of the transitions between bands has a local peak of 21 at 1.6 eV. It is already over 1 at 0.3 eV, the lowest energy that is looked at, so no onset is given. A clear window, in which it stays under 1 just above the plasmon, is looked for only where the plasmon lies under 5 eV.", "At 633 nm, depending on the polarisation, it reflects 46% across c and 50% along c, a contrast of 4 points.", "The absorption of a small sphere of it in water has no strong, clear peak between 0.5 and 5 eV, but rises to 39 μm² per μm³ by 5 eV. The sphere's plasmon needs ε₁ near −3.5 and a small ε₂.", "From 3.87 eV to 4.01 eV, ε₁ is negative for one polarisation and positive for another, and that is the widest of several such stretches. But to count as hyperbolic it has to be larger in size than ε₂ in both, and no such range is 0.05 eV wide. Within that stretch it comes nearest at 3.96 eV, where ε is −1.0 + 19i across c and 1.1 + 21i along c."]}, "run_times": {"this_property": ["r²SCAN single point with independent-particle optics (4 atoms, 3,456 k-points, 71 bands, k·p interpolation between the k-points, spin-polarised): 3.0 min on 4 vCPUs (AMD EPYC)."]}}